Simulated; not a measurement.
{"formula": "Sr6PdAu", "space_group": "R-3", "property": "orbital make-up of the electronic states", "method": {"name": "r²SCAN, with Löwdin's projections of the states", "program": "our DFT code", "known_error": "In our tests on 61 crystals, our DFT code and VASP agreed within 0.05 eV on a centre and 1 point on a share nine times in ten, but another choice of orbitals often changes a share by 10 to 60% of itself, and typically moves a centre by 0.1 eV, or by 0.3 for an early metal's d and 0.7 for a metal's p."}, "notes": ["Our DFT code projects the states on free atoms' orbitals, made orthogonal by Löwdin's method, and our own script averages over energy, so counts and shares are approximate.", "The values leave out spin–orbit coupling."], "caution": "Some of these results are doubtful; see the notes after them.", "structure": {"cell": {"a": 7.555, "c": 21.745}, "sites": [["Sr", "18f", 0.0055, 0.3286, 0.0821], ["Pd", "3a", 0, 0, 0], ["Au", "3b", 0, 0, 0.5]], "relaxed_in": "r²SCAN", "starting_structure": "a calculated one from the Alexandria database"}, "values": {"filled_shells": null, "shares_at_the_fermi_level_percent": null}, "ground_state": {"method": "r²SCAN", "program": "our DFT code", "energy_above_hull_meV_per_atom": 4, "magnetic_order": "ferromagnetic", "kind_of_order_is_decided_in_this_method": false}, "notes_on_the_results": {"notes": ["A run for this analysis departs from the ground state's: a moment differs by 0.29 μB. So one of the two isn't converged, or they are in different states. For that reason its figures, which follow, don't count as the crystal's values. Filled states per atom, of the shells that this analysis covers, with their centre, and in brackets their mean energies around the 10% and the 90% mark: Pd 4d, 9.8 electrons at −2.98 eV (−3.02 to −2.92); Au 5d, 9.9 electrons at −4.89 eV (−4.96 to −4.83). Energies are from the Fermi level, and states are counted down to −12 eV. A shell may have gaps between its marks, and a little weight in a distant band can pull either one far out.", "A run for this analysis departs from the ground state's: a moment differs by 0.29 μB. So one of the two isn't converged, or they are in different states. For that reason its figures, which follow, don't count as the crystal's values. States at the Fermi level, per eV and per atom of each element: Sr 4d 0.587, Pd 4d 0.039 and Au 5d 0.020. So the states there are 68% Sr 4d, 1% Pd 4d and 30% in other orbitals. The d shell of Sr is wide enough to take in part of its neighbours' states, so its share can be too high. All the states, of both spins, per eV and atom: 0.643 at the Fermi level. Below it they average 0.683 over 0.3 eV and 0.601 over 1.5 eV, and above it 0.727 and 1.116. Within 1.5 eV of the Fermi level, and averaged over about 0.1 eV, that density is highest (1.49) at the upper end of that range. It is lowest (0.31) at −0.65 eV.", "The remaining notes are on the crystal's structure and ground state.", "The magnetic order is undecided, since no order with opposed spins was tried. DFT often gives a metal weak moments that the real one lacks, so this one's may not be real."]}, "run_times": {"this_property": ["Our DFT code, r²SCAN single point with density of states, 4 runs (8 atoms, 11×11×11 k-mesh for the density of states, spin-polarised): from 1.8 min (6×6×6 k-mesh) to 3.5 min (9×9×9 k-mesh) on 16 vCPUs (AMD EPYC), summing to 10 min.", "Of these, the runs added for the analysis of the shells (methods run: r²SCAN) used 77 vCPU-minutes.", "Of these, the runs added for the analysis of the Fermi level (methods run: r²SCAN) used 86 vCPU-minutes.", "A calculation may also rest on runs that weren't added for it."]}}